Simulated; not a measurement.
{"step": "Rh(acac)* + H* → Rh* + Hacac*", "abbreviations": {"Hacac": "acetylacetone (enol), C5H8O2", "acac": "acetylacetonate, C5H7O2"}, "face": "Rh(211)", "about": "Part of a network of reactions for the thermal atomic layer deposition of Rh on itself. The slab was cut from the crystal at rev-vdW-DF2's lattice (a = 3.811 Å), and is 8.4 Å thick, with its lowest 50% of atoms held. It has (111) terraces three atoms wide, between (100) steps. In rev-vdW-DF2's tests of this slab with Cl, CO and an adatom, a finer k-mesh than the energies' moved an energy of adsorption by up to 0.02 eV (1.3%), a wider cell (where the site was the same) by 0.006 eV (0.4%), and more held layers by 0.03 eV (1.7%), where the percentages are of those energies' mean size. The clean slab has no moment in rev-vdW-DF2, but r²SCAN+rVV10 has a magnetic state that is 2 meV an atom lower, which isn't used.", "method": "Plane-wave PAW DFT in our DFT code. rev-vdW-DF2 made the structures and vibrations, from starts that learned potentials proposed, and r²SCAN+rVV10, optB88-vdW and RPBE are single points on those structures. optB88-vdW is close kin to rev-vdW-DF2, so their agreement shows little, and RPBE has no dispersion, so it binds large fragments too weakly. A star marks what is adsorbed. Each fragment is alone in its cell on a clean face, where a film that grows is crowded and rough. Energies are electronic, with no zero-point energy unless they say so. The slab is Rh72, with its lowest 36 atoms held, in a cell of 1.07 nm² by 25 Å, with a dipole correction. Its k-mesh is 2×2 shifted for structures and 3×3 for energies, which are extrapolated from a Gaussian smearing of 0.2 eV. Each energy had a search for lower electronic states. rev-vdW-DF2's also tested for a magnet, and the other methods have spin only where it found one. Wavenumbers are with the slab held still, so by the reduced mass the stretch of a bond to one of its atoms is too low, by up to about half where that atom is much the lighter. Reactants and products are each at their lowest found, and apart, from runs that aren't among those timed here. Atoms count as bonded within 1.22 times the sum of their covalent radii plus 0.1 Å, and hollows of different stacking aren't told apart.", "search": "The learned potential PET-MAD began 64 scans, and refined the lowest, which it also tried at 24 other places. Another learned potential climbed from 32 copies of the lowest tops. DFT tried 2 of the lowest paths, and a lower one may exist. Moves between sites and conformers are taken to be faster than the step. One calculator jumped between all these structures, which is the likely cause of any warning on its trajectory's energy.", "known_errors": ["Against 15 barriers of small molecules on Ru, Rh, Ir and NiAl, derived from measurements (three are those of functionals that match molecular beams, one of them RPBE), the mean absolute error was 0.41 eV (46% of the mean size) in rev-vdW-DF2, 0.50 (55%) in r²SCAN+rVV10, 0.35 (39%) in optB88-vdW and 0.16 (18%) in RPBE. On average rev-vdW-DF2 put the 7 from the gas 0.56 eV (77%) too low, the 5 splittings on the surface 0.29 eV (31%) too low and the 3 recombinations 0.28 eV (22%) too high. In rev-vdW-DF2, 29 differences between them of over 0.2 eV (0.87 on average) were 58% off, and 86% had the right sign. So rev-vdW-DF2 missed our pass mark (0.2 eV and 25%, with differences under 50% off and 85% right in sign). RPBE met it. Trends between faces are barely tested. No measured case had a halogen, a precursor or a large ligand, or was on Mo or a silicide.", "In all 26 whole reactions that were checked against tabulated enthalpies (of metal halides, carbonyls and RuO₄), all four methods put the way from the gaseous precursor to the film too far uphill, by a mean 1.6 to 1.9 eV a molecule (47% to 57% of the mean size). Their spread doesn't show this error, and how it's shared among the steps is unknown.", "A random 162 steps were searched again on PET-MAD alone, about three times as hard and from another seed. In rev-vdW-DF2 its top was over 0.1 eV lower (about 14% of a typical barrier) in 24, and that much higher in 11. Only 10 of the lower ones were converged saddles that lead to the products, and those were at most 0.5 eV lower.", "As a test of the program alone, VASP made r²SCAN+rVV10 single points on the same structures for 1099 steps of smaller fragments without spin. Its barriers differed from our DFT code's by a mean 0.004 eV (0.6% of their mean size), and by at most 0.03."], "outcome": "The top is a saddle that was converged on DFT's forces, with a negative curvature along its mode. DFT relaxations from its two sides gave the structures before and after it. Those could stop at 0.05 eV/Å, so either may be a shelf and no true minimum. It's the highest point of a path of several stages, not all of which DFT followed.", "top_above_the_reactants_eV": {"rev-vdW-DF2": 1.02, "r²SCAN+rVV10": 1.16, "optB88-vdW": 1.07, "RPBE": 1.08, "range": "0.14 eV, 13% of their mean size (0.14 eV without RPBE)"}, "reaction_energy_eV": {"rev-vdW-DF2": 0.27, "r²SCAN+rVV10": 0.37, "optB88-vdW": 0.28, "RPBE": 0.16, "range": "0.21 eV, 78% of their mean size (0.10 eV without RPBE)", "signs": "agree"}, "rates": {"about": "By transition-state theory, at kT/h over the highest in free energy of the top and the two sides, with no tunnelling, diffusion or count of equivalent paths. Where two fragments meet, a constant is per site, and is to be multiplied by both coverages. The adsorbate's atoms vibrate harmonically on a rigid slab, with imaginary modes and those under 50 cm⁻¹ raised to that, which understates the entropy of what is loosely bound.", "°C": [200, 300, 400], "forward": {"rev-vdW-DF2_zero_point_change_to_the_top_eV": -0.1, "rev-vdW-DF2_prefactor_over_the_top_at_300_°C_per_s": "7.7e+12", "log10_rate_constant_per_s": {"rev-vdW-DF2": [3.0, 4.7, 6.0], "r²SCAN+rVV10": [1.5, 3.6, 5.0], "optB88-vdW": [2.5, 4.4, 5.7], "RPBE": [2.3, 4.2, 5.5], "range": [1.5, 1.1, 1.0], "range_without_RPBE": [1.5, 1.1, 1.0]}}, "backward": {"rev-vdW-DF2_zero_point_change_to_the_top_eV": -0.22, "rev-vdW-DF2_prefactor_over_the_top_at_300_°C_per_s": "9.0e+12", "log10_rate_constant_per_s": {"rev-vdW-DF2": [7.2, 8.3, 9.1], "r²SCAN+rVV10": [6.8, 8.0, 8.8], "optB88-vdW": [6.9, 8.1, 8.9], "RPBE": [5.4, 6.8, 7.8], "range": [1.8, 1.5, 1.3], "range_without_RPBE": [0.4, 0.3, 0.3]}}}, "in_rev-vdW-DF2": {"apart": {"Rh(acac)*": "Rh to 5 Rh; C to 1 Rh (×2); O to 1 Rh", "H*": "H to 2 Rh", "Rh*": "Rh to 5 Rh", "Hacac*": "C to 1 Rh (×3); O to 1 Rh"}, "along_the_path": {"before": {"eV_against_the_top_on_the_structures_mesh": -0.71, "parting_Rh1–O7_Å": 2.15, "forming_O15–H16_Å": 2.39, "bonded": "Rh to 5 Rh; C to 1 Rh (×2); O to 1 Rh; H to 3 Rh"}, "top": {"eV_against_the_top_on_the_structures_mesh": 0.0, "parting_Rh1–O7_Å": 2.01, "forming_O15–H16_Å": 1.53, "bonded": "Rh to 5 Rh; C to 1 Rh; C to 2 Rh; H to 1 Rh"}, "after": {"eV_against_the_top_on_the_structures_mesh": -0.96, "parting_Rh1–O7_Å": 2.02, "forming_O15–H16_Å": 1.0, "bonded": "Rh to 5 Rh; C to 1 Rh (×2); C to 2 Rh"}}, "at_the_top": {"bonds_to_the_slab_Å": {"Rh1–Rh(s)": [2.56, 2.65, 2.67, 2.68, 2.71], "C6–Rh(s)": [2.15], "C8–Rh(s)": [2.33, 2.35], "H16–Rh(s)": [2.01]}, "own_bonds_Å": {"C2–C6": 1.51, "Rh1–O7": 2.01, "C6–O7": 1.33, "C6–C8": 1.49, "C8–C10": 1.46, "C10–C11": 1.51, "C10–O15": 1.27, "Rh1–H16": 1.73}, "bader_charge_e": -0.21, "bader_charges_e": {"Rh1": 0.26, "C2": 0.03, "C6": 0.6, "O7": -1.0, "C8": -0.17, "C10": 0.79, "C11": 0.01, "O15": -1.07}, "work_function_eV": {"clean": 5.15, "with_it": 4.63}, "d_band_centre_of_the_bonded_atoms_when_clean_eV": -1.73, "largest_move_of_a_slab_atom_Å": 0.13, "wavenumbers_cm-1": "730i 40 75 95 112 134 147 157 161 169 183 203 218 255 315 372 398 469 519 574 603 704 762 864 875 888 962 981 985 987 1119 1157 1217 1333 1341 1344 1399 1411 1412 1420 1460 2920 2921 2973 2978 2995 3022 3030", "structure_Å": "Rh1 0.00 0.00 0.81; C2 -2.81 -1.87 2.99; H3 -2.15 -2.72 2.81; H4 -2.82 -1.66 4.07; H5 -3.83 -2.13 2.66; C6 -2.29 -0.65 2.26; O7 -1.01 -0.36 2.51; C8 -3.27 0.42 1.93; H9 -4.26 0.20 2.36; C10 -2.92 1.84 1.92; C11 -3.85 2.84 2.57; H12 -3.41 3.14 3.54; H13 -3.91 3.75 1.94; H14 -4.86 2.45 2.74; O15 -1.79 2.27 1.54; H16 -1.14 1.27 0.58; Rh(s) -1.07 0.96 -1.40; Rh(s) 1.04 -0.78 -1.39; Rh(s) 1.37 1.76 -0.66; Rh(s) -0.37 -2.51 0.01; Rh(s) -2.48 -0.84 0.13; Rh(s) -4.56 0.93 0.03"}}, "run_times": ["a search for a fragment's poses with the learned potential PET-MAD (87 atoms): 941 s on 16 vCPUs (AMD EPYC).", "a search for a step's saddles with the learned potential PET-MAD (88 atoms): 5,568 s on 16 vCPUs (AMD EPYC).", "rev-vdW-DF2 search for a saddle and its ends in our DFT code, with the learned potential PET-MAD choosing the steps, 2 runs (88 atoms): 1,976 to 2,819 s each on 16 vCPUs (Intel Xeon).", "rev-vdW-DF2 relaxation of a slab in our DFT code (72 atoms): 34 s on 16 vCPUs (AMD EPYC).", "rev-vdW-DF2 single point on a slab in our DFT code, with a search for lower electronic states, 3 runs (72 to 88 atoms): 25 to 427 s each on 16 vCPUs (AMD EPYC).", "r²SCAN+rVV10 single point on a slab in our DFT code, with a search for lower electronic states, 2 runs (72 to 88 atoms): 122 to 235 s each on 16 vCPUs (AMD EPYC).", "optB88-vdW single point on a slab in our DFT code, with a search for lower electronic states, 2 runs (72 to 88 atoms): 38 to 57 s each on 16 vCPUs (AMD EPYC).", "RPBE single point on a slab in our DFT code, with a search for lower electronic states, 2 runs (72 to 88 atoms): 29 to 116 s each on 16 vCPUs (AMD EPYC, Intel Xeon).", "searches for saddles and their ends with a learned potential, and not DFT (88 atoms): 17 s on one shared H100.", "rev-vdW-DF2 force constants of an adsorbate by finite differences in our DFT code, 3 runs (88 atoms): 766 to 978 s each on 16 vCPUs (AMD EPYC, Intel Xeon)."]}